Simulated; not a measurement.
{"formula": "SrBiRhO6", "space_group": "P-31c", "property": "orbital make-up of the electronic states", "method": {"name": "r²SCAN, with Löwdin's projections of the states", "program": "our DFT code", "known_error": "In our tests on 61 crystals, our DFT code and VASP agreed within 0.05 eV on a centre and 1 point on a share nine times in ten, but another choice of orbitals often changes a share by 10 to 60% of itself, and typically moves a centre by 0.1 eV, or by 0.3 for an early metal's d and 0.7 for a metal's p."}, "notes": ["Our DFT code projects the states on free atoms' orbitals, made orthogonal by Löwdin's method, and our own script averages over energy, so counts and shares are approximate.", "A shell's centre is the mean energy of the middle 80% of its filled states, over all its element's atoms, and its marks are the means around their 10% and 90% points. Its count includes its share of the bonds, so a formally empty shell has one too.", "What a shell has below the lowest energy that is counted, as in the 2s bands of N, O and F, is left out, so its count can be short.", "Energies are from the Fermi level, and states are counted down to −12 eV, or −17 for Bi 6s. A shell may have gaps between its marks, so its centre is a mean and needn't be a level. Weight in a distant band can pull a mark far out, and the centre too.", "Densities of states are of both spins, and are converged to about 5%, except beside narrow peaks and in dips. Those at the Fermi level are averaged over about 0.1 eV, so beside a steep edge they take in its tail.", "The rest of the states lies in shells that aren't named, such as most elements' outer s, or in no orbital, as between the atoms. Most metals' empty p shells aren't projected on, so their neighbours' counts and shares take in part of that weight.", "The empty d shell of Sr is projected on for the shares, and not for the counts.", "The d shell of Sr is wide enough to take in part of the neighbours' states, so its weight at the Fermi level can be too high.", "These states are calculated without spin–orbit coupling, which would split Bi 6p.", "The remaining notes are on the crystal's structure and ground state.", "Without a U, r²SCAN can turn an insulating oxide or halide with moments into a metal.", "The magnetic orders were compared without spin–orbit coupling, which is strong on Rh, and can change which is lowest.", "r²SCAN can give a metal moments that are too large, or that the real one lacks, and can choose the wrong order."], "caution": "The crystal's structure or ground state is in some doubt; see the notes after the results.", "structure": {"cell": {"a": 5.396, "c": 10.642}, "sites": [["Sr", "2b", 0, 0, 0], ["Bi", "2c", "1/3", "2/3", 0.25], ["Rh", "2d", "2/3", "1/3", 0.25], ["O", "12i", 0.0254, 0.3832, 0.6458]], "relaxed_in": "r²SCAN", "starting_structure": "a calculated one from the Alexandria database"}, "values": {"filled_shells": {"Bi 6s": {"electrons_per_atom": 1.1, "centre_eV": -9.22, "lower_mark_eV": -9.6, "upper_mark_eV": -4.7}, "Bi 6p": {"electrons_per_atom": 1.1, "centre_eV": -4.62, "lower_mark_eV": -6.3, "upper_mark_eV": -2.2}, "Rh 4d": {"electrons_per_atom": 6.6, "centre_eV": -4.38, "lower_mark_eV": -6.2, "upper_mark_eV": -0.7}, "O 2p": {"electrons_per_atom": 4.9, "centre_eV": -2.94, "lower_mark_eV": -5.8, "upper_mark_eV": -1.2}}, "states_at_the_fermi_level_per_eV_per_atom": 0.28, "mean_states_per_eV_per_atom_in_ranges_from_the_fermi_level": {"−1.5 to 0 eV": 0.49, "−0.3 to 0 eV": 0.2, "0 to 0.3 eV": 0.56, "0 to 1.5 eV": 0.15}, "shares_at_the_fermi_level_percent": {"O 2p": 49, "Rh 4d": 45, "Sr 4d": 2, "Bi 6p": 1, "Bi 6s": 1, "the rest": 2}, "states_at_the_fermi_level_per_eV_per_atom_of_its_element": {"Sr 4d": 0.04, "Bi 6s": 0.03, "Bi 6p": 0.035, "Rh 4d": 1.12, "O 2p": 0.2}}, "ground_state": {"method": "r²SCAN", "program": "our DFT code", "energy_above_hull_meV_per_atom": 79, "magnetic_order": "antiferromagnetic", "kind_of_order_is_decided_in_this_method": false}, "notes_on_the_results": {"notes": ["Within 1.5 eV of the Fermi level the density of states, per eV and atom and averaged over about 0.1 eV, is highest (1.21) at −1.25 eV. It stays above half of that from −1.43 to −1.07 eV. Within 1.5 eV of the Fermi level it is lowest (0.000) at +1.05 eV.", "The remaining notes are on the crystal's structure and ground state.", "The magnetic order is undecided, since the lowest states are too close to rank with confidence.", "A distortion to a lower symmetry strains the crystal by up to 0.2%, which is averaged out in the structure that is given."]}, "run_times": {"this_property": ["Our DFT code, r²SCAN single point with density of states, 2 runs (18 atoms, 256 k-points, 1,372-point k-mesh for the density of states, spin-polarised): 4.0 to 4.8 min each on 16 vCPUs (AMD EPYC).", "Of these, the runs added for the analysis of the shells (methods run: r²SCAN) used 78 vCPU-minutes.", "Of these, the runs added for the analysis of the Fermi level (methods run: r²SCAN) used 65 vCPU-minutes.", "A calculation may also rest on runs that weren't added for it."]}}